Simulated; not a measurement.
{"formula": "MgV4O10", "space_group": "P-1", "property": "electronic permittivity and Born charges", "method": {"name": "HSE06 perturbation theory, with the ions held, on the structure from r²SCAN+U (U = 1 eV on V), in its magnetic order", "program": "dft", "known_error": "In our tests of HSE06 on 15 magnetic insulators, beside four in which it gave no value or didn't finish, the electronic permittivity was typically 6% from the measured one, and no crystal's mean error was much over 10%, except in two compounds of Eu, whose values were 20 and 51% too high."}, "notes": ["The indices and the reflectance, at normal incidence, hold well below the gap and above the vibrations, and the polarisability is by Clausius and Mossotti's relation. A single permittivity is a mean over directions, and the single index and the reflectance follow from the mean electronic permittivity. The principal indices are listed lowest first, and the birefringence is their spread.", "Tensors have x along a and y in the plane of a and b, and a Born tensor is that of the atom at its site's listed position, with a row for each direction of the field. An element's sites are numbered in the structure's order.", "The structure's stability wasn't tested in HSE06.", "The remaining notes are on the crystal's structure and ground state.", "r²SCAN+U can choose the wrong magnetic order, or give one to a crystal that really has none.", "A U can give moments to a compound with one d electron that really has none, as it does the metal SrVO₃, and VO₂, whose ions really pair."], "caution": "Some of these results are doubtful; see the notes after them.", "structure": {"cell": {"a": 4.946, "b": 5.268, "c": 7.766, "alpha": 101.8, "beta": 108.23, "gamma": 99.89}, "sites": [["Mg", "1a", 0, 0, 0], ["V", "2i", 0.1553, 0.5965, 0.2072], ["V", "2i", 0.3328, 0.7756, 0.6814], ["O", "2i", 0.057, 0.7481, 0.7789], ["O", "2i", 0.1462, 0.354, 0.9536], ["O", "2i", 0.1866, 0.7742, 0.4499], ["O", "2i", 0.388, 0.9419, 0.1872], ["O", "2i", 0.4772, 0.5123, 0.6943]], "relaxed_in": "r²SCAN+U (U = 1 eV on V)", "starting_structure": "a calculated one from the Materials Project"}, "values": {"electronic_permittivity": 4.54, "refractive_index": 2.13, "principal_refractive_indices": [1.991, 2.095, 2.295], "birefringence": 0.304, "reflectance_below_the_gap": 0.13, "electronic_polarisability_Å3_per_formula_unit": 23.5, "electronic_permittivity_tensor": [[4.2, 0.15, 0.28], [0.15, 4.26, -0.23], [0.28, -0.23, 5.16]], "born_charges_e": [{"site": "Mg", "mean": 2.39, "tensor": [[2.13, -0.93, -0.33], [0.21, 2.21, 0.34], [0.04, -0.48, 2.82]]}, {"site": "V1", "mean": 5.46, "tensor": [[4.42, 1.09, 1.12], [-0.42, 5.0, -1.41], [0.87, -0.13, 6.97]]}, {"site": "V2", "mean": 4.69, "tensor": [[4.86, -0.43, -0.11], [0.75, 4.35, 0.32], [0.28, -0.62, 4.87]]}, {"site": "O1", "mean": -2.34, "tensor": [[-3.52, -1.31, 1.17], [-1.21, -1.98, 0.38], [1.18, 0.38, -1.54]]}, {"site": "O2", "mean": -2.27, "tensor": [[-1.42, 0.18, -0.59], [0.43, -1.63, 0.67], [-1.01, 0.51, -3.75]]}, {"site": "O3", "mean": -2.34, "tensor": [[-0.81, 0.05, -0.13], [0.03, -0.87, 0.45], [0.42, 0.24, -5.35]]}, {"site": "O4", "mean": -2.19, "tensor": [[-1.57, -1.07, -0.6], [-1.62, -3.38, -1.1], [-0.85, -0.88, -1.63]]}, {"site": "O5", "mean": -2.2, "tensor": [[-3.03, 1.95, -0.7], [1.92, -2.61, 0.52], [-0.91, 0.74, -0.97]]}]}, "ground_state": {"method": "r²SCAN+U", "program": "dft", "energy_above_hull_meV_per_atom": 20, "magnetic_order": "ferromagnetic", "kind_of_order_is_decided_in_this_method": false}, "notes_on_the_results": {"notes": ["Where the gap without exact exchange is narrow or closed, as it is here, HSE06's electronic permittivity can be far off.", "The remaining notes are on the crystal's structure and ground state.", "Learned potentials relaxed some other structures of this formula and put them higher, and DFT didn't calculate them, so one may still be lower.", "The magnetic order is undecided, since the lowest states are too close to rank with confidence.", "The gap depends on the order: in r²SCAN+U and on the same k-points, another state, with opposed spins and no net moment, has a gap that is 0.22 eV wider."]}, "run_times": {"this_property": ["HSE06 single point (15 atoms, 60 k-points, spin-polarised): 4.8 min on 16 vCPUs (AMD EPYC).", "HSE06 DFPT permittivity and Born charges with their ground state (15 atoms, 60 k-points, 144-point k-mesh for the field's response in a reduced basis, 18-point k-mesh for the exact exchange in that response, spin-polarised): 67 min on 32 vCPUs (AMD EPYC).", "Together these used 37 vCPU-hours."]}}